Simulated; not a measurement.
{"formula": "Hf2FePt9", "space_group": "P4/mmm", "property": "altermagnetism and spin splitting", "method": {"name": "r²SCAN", "program": "dft", "known_error": "Its classing of a given order agreed with a second analysis for all 137 antiferromagnets in our tests, so it is as sure as the calculated order and structure."}, "notes": ["In the calculated order, spins are opposed in half of the Fe–Fe pairs at 3.97 Å and in all at 5.62 Å. The real crystal's pattern can be another.", "The values leave out spin–orbit coupling.", "The remaining notes are on the crystal's structure and ground state.", "r²SCAN can give a metal moments that are too large, or that the real one lacks, and can choose the wrong order."], "values": {"is_altermagnet": false, "largest_spin_moment_within_a_sphere_μB": 3.68}, "structure": {"cell": {"a": 3.972, "c": 11.88}, "sites": [["Hf", "2g", 0, 0, 0.3279], ["Fe", "1a", 0, 0, 0], ["Pt", "1c", 0.5, 0.5, 0], ["Pt", "2e", 0, 0.5, 0.5], ["Pt", "2h", 0.5, 0.5, 0.3313], ["Pt", "4i", 0, 0.5, 0.1618]], "relaxed_in": "r²SCAN", "starting_structure": "a calculated one from the Alexandria database"}, "ground_state": {"method": "r²SCAN", "program": "dft", "energy_above_hull_meV_per_atom": 0, "magnetic_order": "antiferromagnetic"}, "notes_on_the_results": {"notes": ["It isn't an altermagnet, since a translation takes one spin's atoms to the other's, which makes the two spins' bands the same at every k-point. None of the orders that were searched is one."]}}